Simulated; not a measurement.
{"formula": "V3Cr2", "space_group": "I4/mmm", "property": "relaxed structure and formation energy", "method": {"name": "r²SCAN", "program": "dft", "known_error": "On magnetic metals in our tests, it missed measured formation enthalpies by 0.08 eV per atom and volumes by 2% on average. Its competing phases and elements may have used any of our builds. Put on one zero, their energies agreed within 0.13 meV per atom in nine of ten, but about one magnetic run in fifty ended in another state."}, "notes": ["A learned potential took the relaxation's first steps, and DFT finished it. No distortion of lower symmetry was looked for, except any that an order of spins or orbitals brings, so the crystal may be unstable against one.", "The hull is built from a list of measured and predicted phases of these elements, in the same method. Most of those were relaxed by a learned potential and then loosely by DFT, which in a few left the potential's cell as it was.", "In our tests the cohesive energies of 22 transition metals missed by 0.4 eV per atom on average, and a compound carries its elements' errors in proportion.", "The states at the Fermi level are averaged over about 0.1 eV.", "A label such as V1 counts that element's sites, in the structure's order.", "The formation energy is relative to bcc V and antiferromagnetic bcc Cr.", "Our list of phases has no other structure of this formula, so none was compared.", "r²SCAN puts the magnetic metals Cr, Fe and Co too low in energy beside many of their compounds, so one that has been made can seem unstable, most of all where that element is among its competing phases. In our tests, the formation energies of CoSb, Co₂P, Zr₂Co, HfCo₂, FeGe, FeSi and Cr₃Si lay about 0.1 to 0.2 eV per atom above measured ones, but those of Pt's alloys with Cr or Fe (CrPt₃, FePt, FePt₃ and Fe₃Pt) lay about as far below.", "r²SCAN can give a metal moments that are too large, or that the real one lacks, and can choose the wrong order."], "values": {"formation_energy_eV_per_atom": 0.019, "energy_above_hull_meV_per_atom": 19, "cohesive_energy_eV_per_atom": 4.18, "band_gap_eV": 0.0, "states_at_fermi_level_per_eV_per_atom": 0.96, "unenhanced_sommerfeld_coefficient_mJ_per_K2_per_mol_of_atoms": 2.25, "density_g_per_cm3": 6.75, "volume_Å3_per_atom": 12.64, "magnetic_order": "ferrimagnetic", "kind_of_order_is_decided_in_this_method": true, "net_moment_μB_per_formula_unit": 0.92, "dimensions_of_bonding": 3, "is_polar": false, "nearest_neighbours_Å": {"V–Cr": 2.52}, "neighbours": {"V1": "8 Cr at 2.54 Å and 6 V (2 at 2.90 and 4 at 2.93 Å)", "V2": "5 Cr (4 at 2.52 and 1 at 2.99 Å) and 9 V (4 at 2.60, 1 at 2.90 and 4 at 2.93 Å)", "Cr": "9 V (4 at 2.52, 4 at 2.54 and 1 at 2.99 Å) and 5 Cr (4 at 2.93 and 1 at 2.95 Å)"}, "lowest_mixture_of_other_formulas": [{"formula": "V", "share_of_atoms": 0.6}, {"formula": "Cr", "share_of_atoms": 0.4}], "energy_above_that_mixture_meV_per_atom": 19}, "structure": {"cell": {"a": 2.929, "c": 14.729}, "sites": [["V", "2a", 0, 0, 0], ["V", "4e", 0, 0, 0.1969], ["Cr", "4e", 0, 0, 0.4]], "relaxed_in": "r²SCAN", "before_relaxation": {"source": "a calculated one from the Alexandria database", "space_group": "I4/mmm", "cell": {"a": 2.931, "c": 14.675}, "sites": [["V", "2a", 0, 0, 0], ["V", "4e", 0, 0, 0.196], ["Cr", "4e", 0, 0, 0.3998]]}}, "notes_on_the_results": {"notes": ["The relaxed crystal is itself among the listed phases, one from Alexandria."]}, "run_times": {"relaxation_and_ground_state": ["The learned potential PET-OMat, first guess at the structure, which DFT may not use (5 atoms): 8 s on 4 vCPUs (Intel Xeon).", "r²SCAN single point, 3 runs (5 atoms, spin-polarised): from 15 s (128 k-points) to 36 s (800 k-points, light settings) on 4 vCPUs (AMD EPYC), summing to 81 s.", "r²SCAN relaxation, 3 runs (5 atoms): from 16 s (675 k-points, 7 steps) to 26 s (576 k-points, spin-polarised, 9 steps) on 4 vCPUs (AMD EPYC), summing to 63 s.", "r²SCAN relaxation, 4 runs (spin-polarised): from 10 s (5 atoms, 1,600 k-points, 5 steps) to 17 s (10 atoms, 800 k-points, 4 steps) on 16 vCPUs (AMD EPYC), summing to 56 s.", "r²SCAN single point, 25 runs: from 7 s (5 atoms, 675 k-points, light settings) to 23 s (10 atoms, 400 k-points, spin-polarised, light settings) on 4 vCPUs (AMD EPYC), summing to 5.9 min.", "r²SCAN single point, 7 runs (10 atoms, spin-polarised): from 11 s to 23 s (both of those: 400 k-points, light settings) on 16 vCPUs, summing to 95 s.", "r²SCAN single point with band energies (5 atoms, 1,600 k-points, bands at 312 k-points, spin-polarised): 11 s on 16 vCPUs (AMD EPYC).", "Together these used 77 vCPU-minutes."]}}